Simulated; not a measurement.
{"material": "amorphous Sr₀.₇Sc₀.₃O₁.₁₅ on GaN", "family": "amorphous insulators on GaN and silicon carbide", "design": {"channel": "GaN", "host": "Sr", "guest": "Sc", "share": 0.3, "nitrogen": 0}, "what": "band alignment of amorphous Sr₀.₇Sc₀.₃O₁.₁₅ on GaN(0001)", "method": "The line-up is the mean of 10 stacks in r²SCAN, and the insulator's edges are the median of 6 vibrating cells in dielectric-dependent PBE0. All were quenched with the learned potential PET-MAD. The channel's edges are HSE06's, with spin–orbit coupling. The code is our DFT code, but for the channel's lattice and spin–orbit shift and the permittivity, which are VASP's. The interfaces are abrupt, with no interlayer. A stack has a gap if r²SCAN gives it over 0.3 eV at its one k-point. The others are averaged in, and the barriers are unsound if they are the majority. VASP is version 6.6.1, in our patched build r9 for the channel, and our patched build r10 for the permittivity. Stacks and cells of the glass are tested by their structures, with limits of our own, and those that fail are left out of the means. A stack fails if no chain of bonds leads through its insulator, if it holds a molecule of N₂, or if it partly crystallised. A cell of the glass fails for either of the last two reasons, and also counts as partly crystallised if neighbouring cations' bond-order vectors q₆ overlap by over 0.5 on average. One with a bond between two anions is also run in r²SCAN on 2×2×2 k-points, and fails unless it has a gap of at least 0.5 eV there. Any that fail several tests are counted under only one. The method's own check against measurements was made without these tests. PET-MAD gives forces in two ways, as the gradient of its energy and by a quicker direct prediction, which needn't agree with it. The glass alone was quenched with the gradient. The stacks, and the glasses in the method's own check against measurements, were quenched with the direct forces. On average, the middles of the stacks' films are 84% as dense as the glass. The optical permittivity is from r²SCAN in VASP.", "check_against_measurements": {"summary": "Barriers for holes were compared with 18 photoemission values from three groups, mostly of simple oxides on GaN. A change of insulator within one group's values was 0.63 eV off, against 1.03 eV for predicting no change, but among the metal oxides alone it was hardly better than predicting no change. Barriers for electrons failed the same check (1.6 eV off, no better than no change), and oxynitrides, the interface's own dipole and the other properties are unchecked.", "properties": {"barrier for holes": {"bar": "missed, with an error in a change of 0.63 eV, where 0.5 was allowed and predicting no change gives 1.03", "least_change_taken_as_resolved": "0.65 eV"}}, "failed": {"barrier for electrons": "an error in a change of 1.63 eV, against a bar of 0.50 and 1.60 for predicting no change"}}, "known_limit": "Against 12 measured cases on GaN and SiC, ten of this method's conduction edges were within about 0.8 eV, as often high as low. MgO's was about 3 eV too low, and that of an oxide of Al and Ti 1.5 eV too high. So a change in the barrier for electrons between insulators was no better than predicting none.", "caveats": ["By our own rule, a cell is partly crystallised if its cations' strongest Bragg peak is over half a perfect crystal's. Glassy ones have 0.15 to 0.4 of it, and some lie between.", "The hybrid's gaps of these glasses can miss those of real films by about 2 eV either way. Silica's is 9.9 eV against a measured 8.9 (Afanas'ev and Stesmans, 2000), and MgO's barriers on GaN are 2.3 eV for holes and 0.1 for electrons, against a measured 1.2 and 2.8 (Supardan and colleagues, 2019)."], "percent_of_stacks_with_a_gap": 100.0, "channel_gap_ev": 3.154, "values": {"electron_barrier_ev": 1.826, "hole_barrier_ev": -0.008, "insulator_gap_ev": 4.973, "density_g_cm3": 4.094, "optical_permittivity": 3.375}, "standard_errors_of_sampling": {"electron_barrier_ev": 0.15, "hole_barrier_ev": 0.152, "insulator_gap_ev": 0.068, "density_g_cm3": 0.047, "optical_permittivity": 0.032}, "tests_of_the_structures": {"stacks": {"calculated": 10, "passed": 10}, "cells_of_the_glass": {"calculated": 6, "passed": 6}}, "definitions": "The barrier for holes is the channel's valence edge less the insulator's, and that for electrons is the insulator's conduction edge less the channel's. By our own rule, the glass's valence edge passes over one filled level for every 20 anions, which in oxides usually puts it 0.2 to 0.7 eV under the highest, and with nitrogen can put it further. Its conduction edge passes over up to as many empty levels that are spread over fewer than ten atoms.", "run_times": ["r²SCAN and HSE06 on the channel's crystal in our DFT code (4 atoms): 11 s on 16 vCPUs (Intel Xeon).", "melt and quench of the insulator on the channel with PET-MAD, 10 runs (291 atoms): 1,248 to 2,898 s each on 16 vCPUs (AMD EPYC, Intel Xeon).", "r²SCAN relaxation of the stack in our DFT code, 10 runs (381 atoms): 662 to 1,728 s each on 16 vCPUs (Intel Xeon).", "melt, quench and vibrations of the glass with PET-MAD, on its energy's gradient, 6 runs (101 atoms): 3,146 to 3,506 s each on 4 vCPUs (AMD EPYC).", "r²SCAN relaxation of the glass in our DFT code, 6 runs (101 atoms): 205 to 567 s each on 16 vCPUs (AMD EPYC, Intel Xeon).", "levels of the glass in our DFT code, once with HSE06 and twice with dielectric-dependent PBE0, 6 runs (101 atoms): 300 to 724 s each on 16 vCPUs (AMD EPYC, Intel Xeon)."]}